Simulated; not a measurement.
{"step": "SiH2CH3* → SiHCH3* + H*", "face": "Pt(111)", "about": "Part of a network of reactions for the thermal atomic layer deposition of Pt on itself. The slab was cut from the crystal at rev-vdW-DF2's lattice (a = 3.954 Å), and is 6.8 Å thick, with its lowest 50% of atoms held. In rev-vdW-DF2's tests of this slab with Cl, CO and an adatom, a finer k-mesh than the energies' moved an energy of adsorption by up to 0.02 eV (1.5%), a wider cell (where the site was the same) by 0.03 eV (1.7%), and more held layers by 0.04 eV (2.7%), where the percentages are of those energies' mean size.", "method": "Plane-wave PAW DFT in our DFT code. rev-vdW-DF2 made the structures and vibrations, from starts that learned potentials proposed, and r²SCAN+rVV10, optB88-vdW and RPBE are single points on those structures. optB88-vdW is close kin to rev-vdW-DF2, so their agreement shows little, and RPBE has no dispersion, so it binds large fragments too weakly. A star marks what is adsorbed. Each fragment is alone in its cell on a clean face, where a film that grows is crowded and rough. Energies are electronic, with no zero-point energy unless they say so. The slab is Pt76, with its lowest 38 atoms held, in a cell of 1.29 nm² by 25 Å, with a dipole correction. Its k-mesh is 2×2 shifted for structures and 3×3 shifted for energies, which are extrapolated from a Gaussian smearing of 0.2 eV. Each energy had a search for lower electronic states. rev-vdW-DF2's also tested for a magnet, and the other methods have spin only where it found one. Wavenumbers are with the slab held still, so by the reduced mass the stretch of a bond to one of its atoms is too low, by up to about half where that atom is much the lighter. Reactants and products are each at their lowest found, and apart, from runs that aren't among those timed here. Atoms count as bonded within 1.22 times the sum of their covalent radii plus 0.1 Å, and hollows of different stacking aren't told apart.", "search": "The learned potential PET-MAD began 18 scans and 40 guesses with the bonds half made, and refined the lowest, which it also tried at 24 other places. Another learned potential climbed from 32 copies of the lowest tops. DFT tried 1 of the lowest paths, and a lower one may exist. Moves between sites and conformers are taken to be faster than the step. One calculator jumped between all these structures, which is the likely cause of any warning on its trajectory's energy.", "known_errors": ["Against 15 barriers of small molecules on Ru, Rh, Ir and NiAl, derived from measurements (three are those of functionals that match molecular beams, one of them RPBE), the mean absolute error was 0.41 eV (46% of the mean size) in rev-vdW-DF2, 0.50 (55%) in r²SCAN+rVV10, 0.35 (39%) in optB88-vdW and 0.16 (18%) in RPBE. On average rev-vdW-DF2 put the 7 from the gas 0.56 eV (77%) too low, the 5 splittings on the surface 0.29 eV (31%) too low and the 3 recombinations 0.28 eV (22%) too high. In rev-vdW-DF2, 29 differences between them of over 0.2 eV (0.87 on average) were 58% off, and 86% had the right sign. So rev-vdW-DF2 missed our pass mark (0.2 eV and 25%, with differences under 50% off and 85% right in sign). RPBE met it. Trends between faces are barely tested. No measured case had a halogen, a precursor or a large ligand, or was on Mo or a silicide.", "A random 162 steps were searched again on PET-MAD alone, about three times as hard and from another seed. In rev-vdW-DF2 its top was over 0.1 eV lower (about 14% of a typical barrier) in 24, and that much higher in 11. Only 10 of the lower ones were converged saddles that lead to the products, and those were at most 0.5 eV lower.", "As a test of the program alone, VASP made r²SCAN+rVV10 single points on the same structures for 1099 steps of smaller fragments without spin. Its barriers differed from our DFT code's by a mean 0.004 eV (0.6% of their mean size), and by at most 0.03."], "outcome": "In DFT a rough band between a minimum of the reactants and one of the products showed no saddle above both, so the top is the highest minimum on it.", "top_above_the_reactants_eV": {"rev-vdW-DF2": 0.0, "r²SCAN+rVV10": 0.01, "optB88-vdW": -0.01, "RPBE": -0.01, "range": "0.02 eV, of values near zero (0.02 eV without RPBE)"}, "rates": {"about": "By transition-state theory, at kT/h over the highest in free energy of the top and the two sides, with no tunnelling, diffusion or count of equivalent paths. Where two fragments meet, a constant is per site, and is to be multiplied by both coverages. The adsorbate's atoms vibrate harmonically on a rigid slab, with imaginary modes and those under 50 cm⁻¹ raised to that, which understates the entropy of what is loosely bound.", "°C": [200, 300, 400], "forward": {"rev-vdW-DF2_zero_point_change_to_the_top_eV": 0.0, "rev-vdW-DF2_prefactor_over_the_top_at_300_°C_per_s": "1.2e+13", "log10_rate_constant_per_s": {"rev-vdW-DF2": [13.0, 13.1, 13.1], "r²SCAN+rVV10": [12.8, 13.0, 13.0], "optB88-vdW": [13.0, 13.1, 13.1], "RPBE": [13.0, 13.1, 13.1], "range": [0.2, 0.1, 0.1], "range_without_RPBE": [0.2, 0.1, 0.1]}}}, "in_rev-vdW-DF2": {"apart": {"SiH2CH3*": "Si to 1 Pt", "H*": "H to 3 Pt"}, "along_the_path": {"before": {"eV_against_the_top_on_the_structures_mesh": 0.0, "parting_Si5–H7_Å": 1.5, "bonded": "Si to 1 Pt"}, "top": {"eV_against_the_top_on_the_structures_mesh": 0.0, "parting_Si5–H7_Å": 1.5, "bonded": "Si to 1 Pt"}, "after": {"eV_against_the_top_on_the_structures_mesh": -1.81, "parting_Si5–H7_Å": 3.08, "bonded": "Si to 3 Pt; H to 1 Pt; H to 2 Pt"}}, "at_the_top": {"bonds_to_the_slab_Å": {"Si5–Pt(s)": [2.35]}, "own_bonds_Å": {"C1–H2": 1.1, "C1–H3": 1.1, "C1–H4": 1.1, "C1–Si5": 1.88, "Si5–H6": 1.5, "Si5–H7": 1.5}, "bader_charge_e": 0.58, "bader_charges_e": {"C1": -0.71, "H2": 0.02, "H3": 0.02, "H4": 0.02, "Si5": 2.52, "H6": -0.65, "H7": -0.65}, "work_function_eV": {"clean": 5.95, "with_it": 5.65}, "d_band_centre_of_the_bonded_atoms_when_clean_eV": -2.18, "largest_move_of_a_slab_atom_Å": 0.15, "wavenumbers_cm-1": "22 40 47 152 185 298 425 576 647 681 836 854 902 1224 1385 1392 2100 2103 2925 3003 3012", "structure_Å": "C1 0.00 0.00 3.31; H2 -0.13 -0.03 4.40; H3 0.45 0.97 3.03; H4 0.70 -0.80 3.01; Si5 -1.68 -0.23 2.49; H6 -2.28 -1.53 2.92; H7 -2.61 0.87 2.92; Pt(s) -1.52 -0.21 0.15"}}, "notes": ["SiHCH3* has no energy, as it relaxed to SiCH3* + H*.", "Past the top further bonds part, to give SiCH3* + 2 H*, so the path doesn't end at the equation's products, and any backward rate follows only from detailed balance."], "run_times": ["a search for a fragment's poses with the learned potential PET-MAD (83 atoms): 330 s on 16 vCPUs (Intel Xeon).", "a search for a step's saddles with the learned potential PET-MAD (83 atoms): 975 s on 16 vCPUs (Intel Xeon).", "rev-vdW-DF2 search for a saddle and its ends in our DFT code, with the learned potential PET-MAD choosing the steps (83 atoms): 2,317 s on 16 vCPUs (Intel Xeon).", "rev-vdW-DF2 relaxation of a slab in our DFT code (76 atoms): 85 s on 16 vCPUs (Intel Xeon).", "rev-vdW-DF2 single point on a slab in our DFT code, with a search for lower electronic states, 3 runs (76 to 83 atoms): 26 to 693 s each on 16 vCPUs (AMD EPYC).", "r²SCAN+rVV10 single point on a slab in our DFT code, with a search for lower electronic states, 2 runs (76 to 83 atoms): 201 to 275 s each on 16 vCPUs (AMD EPYC).", "optB88-vdW single point on a slab in our DFT code, with a search for lower electronic states, 2 runs (76 to 83 atoms): 106 to 127 s each on 16 vCPUs (AMD EPYC).", "RPBE single point on a slab in our DFT code, with a search for lower electronic states, 2 runs (76 to 83 atoms): 81 to 88 s each on 16 vCPUs (Intel Xeon).", "searches for saddles and their ends with a learned potential, and not DFT (83 atoms): 8 s on one shared H100.", "rev-vdW-DF2 force constants of an adsorbate by finite differences in our DFT code, 2 runs (83 atoms): 600 to 770 s each on 16 vCPUs (AMD EPYC, Intel Xeon)."]}